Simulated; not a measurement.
{"formula": "SrAu3Ge", "space_group": "I4mm", "property": "relaxed structure and formation energy", "method": {"name": "r²SCAN", "program": "dft", "known_error": "On alloys and other crystals with few anions or none in our tests, it missed measured formation enthalpies by 0.05 eV per atom and volumes by 1.5% on average. Its competing phases and elements may have used any of our builds. Put on one zero, their energies agreed within 0.13 meV per atom in nine of ten, but about one magnetic run in fifty ended in another state."}, "notes": ["A learned potential took the relaxation's first steps, and DFT finished it. No distortion of lower symmetry was looked for, except any that an order of spins or orbitals brings, so the crystal may be unstable against one.", "The values with spin–orbit coupling rest on a further run, with no atom moved. All the others leave it out.", "The hull is built from a list of measured and predicted phases of these elements, in the same method. Most of those were relaxed by a learned potential and then loosely by DFT, which in a few left the potential's cell as it was.", "In our tests the cohesive energies of 22 transition metals missed by 0.4 eV per atom on average, and a compound carries its elements' errors in proportion.", "The states at the Fermi level are averaged over about 0.1 eV.", "A label such as Au1 counts that element's sites, in the structure's order.", "The formation energy is relative to fcc Sr (ferromagnetic in r²SCAN, unlike the real metal; the moments lower that metal by about 8 meV per Sr atom), fcc Au and diamond Ge."], "structure": {"cell": {"a": 4.696, "c": 10.099}, "sites": [["Sr", "2a", 0, 0, 0], ["Au", "2a", 0, 0, 0.3989], ["Au", "4b", 0, 0.5, 0.2427], ["Ge", "2a", 0, 0, 0.6444]], "relaxed_in": "r²SCAN", "before_relaxation": {"source": "a guess, made by putting other elements into another crystal's structure, and relaxing or resizing it with learned potentials", "space_group": "I4mm", "cell": {"a": 4.722, "c": 10.013}, "sites": [["Sr", "2a", 0, 0, 0], ["Au", "2a", 0, 0, 0.4031], ["Au", "4b", 0, 0.5, 0.2418], ["Ge", "2a", 0, 0, 0.6483]]}}, "values": {"formation_energy_eV_per_atom": -0.535, "energy_above_hull_meV_per_atom": 19, "cohesive_energy_eV_per_atom": 3.72, "band_gap_eV": 0.0, "states_at_fermi_level_per_eV_per_atom": 0.39, "unenhanced_sommerfeld_coefficient_mJ_per_K2_per_mol_of_atoms": 0.93, "density_g_per_cm3": 11.2, "volume_Å3_per_atom": 22.27, "magnetic_order": "none", "formation_energy_with_spin_orbit_eV_per_atom": -0.538, "band_gap_with_spin_orbit_eV": 0.0, "states_at_fermi_level_with_spin_orbit_per_eV_per_atom": 0.39, "dimensions_of_bonding": 3, "is_polar": true, "nearest_neighbours_Å": {"Au–Ge": 2.48, "Sr–Au": 3.39}, "neighbours": {"Sr": "12 Au (4 at 3.39, 4 at 3.47 and 4 at 3.50 Å) and 5 Ge (1 at 3.59 and 4 at 3.63 Å)", "Au1": "1 Ge at 2.48 Å, 4 Au at 2.83 Å and 4 Sr at 3.47 Å", "Au2": "2 Ge at 2.55 Å (134° apart), 2 Au at 2.83 Å and 4 Sr (2 at 3.39 and 2 at 3.50 Å) [4 more Au at 3.32 Å]", "Ge": "5 Au (1 at 2.48 and 4 at 2.55 Å) and 5 Sr (1 at 3.59 and 4 at 3.63 Å)"}, "lowest_mixture_of_other_formulas": [{"formula": "Sr3Au9Ge2", "space_group": "Pnnm", "share_of_atoms": 0.467, "formation_energy_eV_per_atom": -0.573, "structure_is_by_analogy": true}, {"formula": "SrAu2Ge2", "space_group": "I4/mmm", "share_of_atoms": 0.333, "formation_energy_eV_per_atom": -0.514, "structure_is_from": "the Materials Project"}, {"formula": "SrAu5", "space_group": "P6/mmm", "share_of_atoms": 0.2, "formation_energy_eV_per_atom": -0.482, "structure_is_from": "the Materials Project"}], "energy_above_that_mixture_meV_per_atom": 0}, "measured": ["Measured on SrGeAu3 (P4/nmm): volume 21.52 Å³/atom (110 K, diffraction).", "Measured on SrGeAu3 (P4/nmm): volume 21.63 Å³/atom (295 K, diffraction).", "Measured on SrGeAu3 (P4/nmm): volume 21.61 Å³/atom (173 K, diffraction)."], "notes_on_the_results": {"notes": ["The crystal lies 19 meV per atom above another structure of this formula, a measured one (COD 4117645) in space group P4/nmm. That structure has a formation energy of −0.554 eV per atom and 22.2 Å³ per atom, and is listed with 10 atoms in its primitive cell. On its own mesh of k-points, that structure's gap is zero in r²SCAN.", "The relaxed crystal is itself among the listed phases, one built by analogy with a form of BaAu₃Ge.", "No lower state came from starting with parallel spins."]}, "run_times": {"relaxation_and_ground_state": ["The learned potential PET-MAD, first guess at the structure, which DFT may not use (5 atoms): 13 s on 4 vCPUs (Intel Xeon).", "r²SCAN single point, 5 runs (5 atoms): from 7 s (288 k-points, light settings) to 16 s (864 k-points) on 4 vCPUs, summing to 51 s.", "r²SCAN relaxation (5 atoms, 400 k-points, 5 steps): 16 s on 4 vCPUs (AMD EPYC).", "r²SCAN single point with band energies (5 atoms, 400 k-points, bands at 199 k-points): 26 s on 4 vCPUs (Intel Xeon).", "r²SCAN single point with density of states (5 atoms, 6×6×6 k-mesh, 12×12×12 k-mesh for the density of states): 17 s on 4 vCPUs (AMD EPYC).", "r²SCAN+SOC single point with density of states (5 atoms, 6×6×6 k-mesh, 12×12×12 k-mesh for the density of states): 16 s on 16 vCPUs (AMD EPYC).", "Together these used 12 vCPU-minutes."]}}